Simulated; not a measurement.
{"formula": "Sr5Cd2Sb5F", "space_group": "Cmcm", "property": "optical response and colour of a metal", "method": {"name": "r²SCAN+rVV10", "program": "dft", "known_error": "In our tests on 21 metals, its reflectance near 633 nm missed the measured one by 4 percentage points in the median, but by 19 to 28 in copper, TiN and AuAl₂, and in an earlier test by 38 in VN."}, "notes": ["The spectrum is that of independent particles, without local fields or spin–orbit coupling. The free electrons' damping isn't calculated, but taken as 0.1 eV. The transitions between bands are smeared by 0.1 eV, and their lifetimes, which would smooth peaks and dips, are left out.", "A reflectance is a flat surface's at normal incidence, and the colour is that of its mirror reflection in daylight. They and ε are means over polarisations. The film is free-standing and has that mean ε, and the sunlight is AM1.5G. The sphere is far smaller than the wavelength, and a value for a range is a mean over photon energy."], "caution": "Some of these results are doubtful; see the notes after them.", "values": {"unscreened_plasma_energy_of_free_electrons_eV": null, "polarisation_of_plasmon_and_onset": "none, as they are those of the mean ε", "lowest_plasmon_eV": null, "interband_onset_eV": 1.08, "reflectance_percent": {"450 nm": 42, "550 nm": 37, "633 nm": 36, "650 nm": 35}, "permittivity_at_633_nm": {"ε1": 15, "ε2": 3.8}, "interband_ε2": {"0.5 eV": 0.61, "0.75 eV": 0.64, "1 eV": 0.83, "1.25 eV": 1.2, "1.5 eV": 1.6, "2 eV": 4.3, "3 eV": 16, "5 eV": 6.6}, "colour_CIELAB": {"L*": 68, "a*": 2, "b*": -5, "C*": 6}, "sunlight_absorbed_by_an_opaque_piece_percent": 66, "daylight_through_a_10_nm_film_percent": 41, "width_of_hyperbolic_range_eV": 0.0, "absorption_of_a_small_sphere_in_water_um2_per_um3": {"400 to 700 nm": 5.7, "700 to 1350 nm": 0.83}, "mean_interband_ε2_from_800_to_2500_nm": 0.96}, "structure": {"cell": {"a": 4.753, "b": 22.161, "c": 14.777}, "sites": [["Sr", "4a", 0, 0, 0], ["Sr", "4c", 0, 0.0976, 0.25], ["Sr", "4c", 0, 0.8988, 0.25], ["Sr", "8f", 0, 0.2716, 0.12], ["Cd", "8f", 0, 0.3686, 0.586], ["Sb", "4c", 0, 0.7068, 0.25], ["Sb", "8f", 0, 0.1494, 0.5189], ["Sb", "8f", 0, 0.4954, 0.6546], ["F", "4c", 0, 0.3444, 0.25]], "relaxed_in": "r²SCAN+rVV10", "starting_structure": "a measured one from the Crystallography Open Database"}, "ground_state": {"method": "r²SCAN+rVV10", "program": "dft", "energy_above_hull_meV_per_atom": 0, "magnetic_order": "none"}, "notes_on_the_results": {"notes": ["In this method it is a semimetal, whose few free carriers depend on how the Fermi level is smeared. Their plasma energy comes out about 0.8 eV (0.9 along a, 0.2 along b and 1.1 along c), which is too rough to count as a value, and the plasmon gets none either.", "Up to 8 eV, the mean ε₂ of the transitions between bands has a local peak of 17 at 3.2 eV. It first reaches 1 at 1.08 eV.", "At 633 nm, depending on the polarisation, it reflects 36% along a, 33% along b and 38% along c, a contrast of 5 points.", "The absorption of a small sphere of it in water has no strong, clear peak between 0.5 and 5 eV, but rises to 79 μm² per μm³ by 5 eV. The sphere's plasmon needs ε₁ near −3.5 and a small ε₂.", "From 3.74 eV to 4.11 eV, ε₁ is negative for one polarisation and positive for another, and that is the widest of several such stretches. But to count as hyperbolic it has to be larger in size than ε₂ in both, and no such range is 0.05 eV wide. Within that stretch it comes nearest at 3.89 eV, where ε is −1.1 + 13i along a, 1.7 + 13i along b and −2.3 + 17i along c.", "The remaining notes are on the crystal's structure and ground state.", "The ground state's bands, in r²SCAN+rVV10, touch or overlap only slightly, and that functional can close a real gap."]}, "run_times": {"this_property": ["r²SCAN+rVV10 single point with independent-particle optics (26 atoms, 80 k-points, 432 bands, k·p interpolation between the k-points): 2.5 min on 16 vCPUs (AMD EPYC)."]}}